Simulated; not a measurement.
{"formula": "Ag2CuP4O12", "space_group": "C2/c", "property": "surface energy and band edges", "of": {"face": "(0 2 1)", "termination": "Ag, with Cu at 0.10 Å beneath it as cut"}, "method": {"name": "r²SCAN on a slab", "program": "dft"}, "notes": ["The cut parts a slightly buckled plane of atoms, and a face that ends in the whole plane can have very different values.", "The slab is bare and stoichiometric. A learned potential (PET-OMat) chose its cut and starting positions, from which r²SCAN relaxed it, with its middle held.", "The remaining notes are on the crystal's structure and ground state.", "r²SCAN can choose the wrong magnetic order, or give one to a crystal that really has none."], "caution": "The crystal's structure or ground state is in some doubt; see the notes after the results.", "values": {"surface_energy_J_per_m2": null, "ionisation_energy_eV": null, "electron_affinity_eV": null}, "structure": {"cell": {"a": 9.554, "b": 13.109, "c": 7.804, "beta": 95.32}, "sites": [["Ag", "8f", 0.1652, 0.1564, 0.1791], ["Cu", "4e", 0, 0.6389, 0.25], ["P", "8f", 0.1061, 0.1479, 0.6261], ["P", "8f", 0.1331, 0.4251, 0.1703], ["O", "4e", 0, 0.3757, 0.25], ["O", "4e", 0, 0.9025, 0.25], ["O", "8f", 0.0586, 0.1234, 0.4444], ["O", "8f", 0.1117, 0.4626, 0.6446], ["O", "8f", 0.1298, 0.2579, 0.677], ["O", "8f", 0.165, 0.36, 0.0232], ["O", "8f", 0.2465, 0.0855, 0.673]], "relaxed_in": "r²SCAN", "starting_structure": "a calculated one from the Materials Project", "slab": {"atoms": 152, "thickness_A": 20.0, "surface_cell": {"a": 9.55, "b": 10.94, "gamma": 68.3}}}, "ground_state": {"method": "r²SCAN", "program": "dft", "energy_above_hull_meV_per_atom": 0, "magnetic_order": "ferromagnetic", "kind_of_order_is_decided_in_this_method": false}, "notes_on_the_results": {"notes": ["The slab, or the cell that it's set against, may not have kept the crystal's state of spins and orbitals, since the slab has under a quarter of that cell's gap. More than 3.5 Å below the face, neighbouring atoms move 0.5 Å against each other as the slab relaxes, so it may no longer be a piece of this crystal. So its figures are unreliable, and none is given as a value.", "The cut breaks 6.2 Ag–O (2.43 to 2.44 Å) and 4.1 Cu–O (1.94 Å) bonds per nm², besides 4.1 Ag–O (2.89 to 2.93 Å) and 2.1 Cu–O (2.53 Å) contacts, for the two new faces together.", "The remaining notes are on the crystal's structure and ground state.", "The magnetic order is undecided, since the lowest states are too close to rank with confidence.", "Without a U, the gap in r²SCAN of a compound with moments on an open d shell can be several times too narrow."], "on_the_method": {"known_error": "None applies, since it gives no value."}}, "run_times": {"this_property": ["The learned potential PET-OMat, first guess at the structure, which DFT may not use (38 atoms): 20 s on 4 vCPUs (AMD EPYC).", "The learned potential PET-OMat, screening and relaxations of candidate slabs, 5 runs: from 9 s (at most 96 atoms) to 18 min (at most 200 atoms, 9 faces) on 16 vCPUs (AMD EPYC), summing to 38 min.", "r²SCAN relaxation in a fixed cell, 10 runs (spin-polarised, cell with vacuum): from 93 s (76 atoms, 4 k-points, 8 steps) to 11 min (152 atoms, 9 k-points, 9 steps) on 16 vCPUs (Intel Xeon), summing to 40 min.", "r²SCAN single point, 16 runs (spin-polarised): from 14 s (38 atoms, 36 k-points) to 12 min (114 atoms, 30 k-points, cell with vacuum) on 16 vCPUs (Intel Xeon), summing to 38 min.", "r²SCAN single point with band energies, 5 runs (spin-polarised): from 22 s (38 atoms, 3×3×3 k-mesh, bands at 1 k-point) to 8.1 min (152 atoms, 9 k-points, bands at 14 k-points, cell with vacuum) on 16 vCPUs (Intel Xeon), summing to 22 min.", "HSE06 single point with band energies (38 atoms, 3×3×3 k-mesh, bands at 1 k-point, spin-polarised): 40 s on 32 vCPUs (AMD EPYC).", "HSE06 single point, 3 runs (76 atoms, spin-polarised, cell with vacuum): from 3.2 min (4 k-points) to 11 min (6 k-points) on 16 vCPUs (Intel Xeon), summing to 18 min.", "Together these used 42 vCPU-hours.", "These runs were for 5 cuts of its faces together."]}}